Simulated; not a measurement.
{"formula": "Ca2AlVO6", "space_group": "C2/m", "property": "large polarons", "method": {"name": "r²SCAN, by Fröhlich's model and Feynman's solution of it, from the band masses, the Born charges and the vibrations at Γ", "program": "dft", "known_error": "In our tests on six simple semiconductors and halides, the electrons' coupling lay within 20% of the value that follows from measurements in five (listed by Devreese, arXiv:cond-mat/0004497) and was half of it in CuCl (whose measured phonon we took from memory), and holes, edges of d or f bands and compounds of Pb, Bi or Po weren't tested."}, "notes": ["Masses are in electron masses, at the polar phonons' energy from each band edge, and α is the Fröhlich coupling. The model leaves out short-range forces, which can trap a carrier whatever its α.", "Here k is in the reciprocal vectors of the cell that is given.", "The remaining notes are on the crystal's structure and ground state.", "The gap in r²SCAN is typically 20 to 30% too narrow, by our tests."], "caution": "Some of these results are doubtful; see the notes after them.", "values": {"electron_frohlich_coupling": null, "electron_polaron_binding_meV": null, "electron_polaron_mass_m_e": null, "hole_frohlich_coupling": 2.77, "hole_polaron_binding_meV": 245, "hole_polaron_mass_m_e": 3.5, "mean_longitudinal_polar_phonon_meV": 85}, "structure": {"cell": {"a": 9.081, "b": 5.256, "c": 5.283, "beta": 125.52}, "sites": [["Ca", "4i", 0.2503, 0, 0.7447], ["Al", "2a", 0, 0, 0], ["V", "2d", 0, 0.5, 0.5], ["O", "4i", 0.2517, 0, 0.1882], ["O", "8j", 0.0335, 0.2509, 0.2851]], "relaxed_in": "r²SCAN", "starting_structure": "a calculated one from the Alexandria database"}, "ground_state": {"method": "r²SCAN", "program": "dft", "energy_above_hull_meV_per_atom": 49, "magnetic_order": "none"}, "notes_on_the_results": {"notes": ["ε∞ is 5.66 and ε₀ is 43.3, and 1/ε∞ − 1/ε₀, as a mean over directions, is 0.153. The longitudinal polar modes that screen most lie between 67 and 99 meV.", "Electrons, at the zone-boundary point k = (1, 0, 0): the conductivity mass is 1.6, and α uses ⟨√m⟩² = 1.9. Summed over the polar modes, α is 2.73, and with a mean phonon of 85 meV the length √(ħ/2mω) is 4.8 Å. The polaron is bound by 241 meV, and its mass is 3.4. With the band's anisotropy, the coupling is taken to add to the polaron's mass as α = 3.50 would in a round band. By direction and band, the masses run from about 1.0 to 13 or more, so one mass stands for them only roughly. So heavy a carrier, with so short a length, may really be a small polaron, which this model doesn't describe. None of these numbers for the electrons counts as a value, since in r²SCAN another valley at the zone-boundary point k = (0.5, 0.5, −0.5), or a flat stretch of the band, lies within 0.05 eV of their edge, and the model leaves that out.", "Holes, at a point near k = (0.57, 0, 0): the conductivity mass is 1.6, and α uses ⟨√m⟩² = 2.0. Summed over the polar modes, α is 2.77, and with a mean phonon of 85 meV the length √(ħ/2mω) is 4.7 Å. The polaron is bound by 245 meV, and its mass is 3.5. With the band's anisotropy, the coupling is taken to add to the polaron's mass as α = 3.53 would in a round band. By direction and band, the masses run from about 1.1 to 15 or more, so one mass stands for them only roughly. So heavy a carrier, with so short a length, may really be a small polaron, which this model doesn't describe."]}, "run_times": {"this_property": ["r²SCAN DFPT Γ-point phonons, permittivity and Born charges with their ground state (10 atoms, 5×5×5 k-mesh, further k-points of its own for the field's response): 28 s on 16 vCPUs (Intel Xeon).", "r²SCAN single point with band energies, 5 runs (10 atoms, 96 k-points): from 4 s (bands at 7 k-points) to 21 s (bands at 196 k-points) on 4 vCPUs (AMD EPYC), summing to 46 s.", "Together these used 11 vCPU-minutes."]}}